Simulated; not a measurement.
{"formula": "C10H10Cl2CuN2", "space_group": "P2_1/c", "property": "electric field gradients and quadrupole couplings", "method": {"name": "r²SCAN+rVV10", "program": "dft", "known_error": "In our tests on 74 crystals, none a known magnet or with a U, 83 quadrupole couplings lay typically 10% from the measured ones, but small ones can be far off, and in four salts with nearly degenerate d orbitals Fe's Mössbauer splittings were mostly 1.6 to 3 times too large."}, "notes": ["The gradients are for atoms at rest. Vzz is the tensor's principal value of largest size. A coupling is the size of eQVzz/h, for the isotope's tabulated quadrupole moment Q (Stone, IAEA, INDC(NDS)-0833, 2021). A site's number counts its element's sites in the structure's order.", "The gradients are those of the magnetic state, whose order, uneven filling of the orbitals or slight distortion can give a site a gradient or an asymmetry that the structure's symmetry forbids. Where it makes a site's atoms differ, the largest is given. An NQR line leaves out the hyperfine field of that order, which would split it.", "Our tests had no ²H, and no ¹⁴N in a molecule. Where water or a CH₃, NH₃ or NH₄ group turns, a measured coupling is an average, and can be far smaller.", "The remaining notes are on the crystal's structure and ground state.", "r²SCAN binds monovalent Cu in halides too weakly against divalent Cu and the metal, by 0.3 to 0.5 eV for each Cu atom in our tests against measurement. So it makes the real CuCl, CuBr and CuI unstable, and halides with less Cu too stable.", "Without a U, the gap in r²SCAN+rVV10 of a compound with moments on an open d shell can be several times too narrow.", "r²SCAN+rVV10 can choose the wrong magnetic order, or give one to a crystal that really has none."], "caution": "Some of these results are doubtful; see the notes after them.", "structure": {"cell": {"a": 3.738, "b": 8.433, "c": 17.158, "beta": 101.01}, "sites": [["N", "4e", 0.0672, 0.1713, 0.0814], ["H", "4e", 0.1231, 0.0561, 0.3968], ["H", "4e", 0.1615, 0.0082, 0.7439], ["H", "4e", 0.1734, 0.6603, 0.9982], ["H", "4e", 0.3091, 0.0155, 0.1672], ["H", "4e", 0.3921, 0.2183, 0.2766], ["Cu", "2a", 0, 0, 0], ["C", "4e", 0.0206, 0.5618, 0.88], ["C", "4e", 0.0495, 0.6806, 0.9367], ["C", "4e", 0.1391, 0.0975, 0.6979], ["C", "4e", 0.2226, 0.1372, 0.1565], ["C", "4e", 0.2663, 0.2502, 0.7163], ["Cl", "4e", 0.3139, 0.1477, 0.9219]], "relaxed_in": "r²SCAN+rVV10", "starting_structure": "a measured one from the Crystallography Open Database"}, "values": {"sites": {"N": {"Vzz_1e21_V_per_m2": -5.57, "asymmetry": 0.17, "isotope": "14N", "quadrupole_coupling_size_MHz": 2.75, "highest_NQR_line_MHz": 2.18}, "H1": {"Vzz_1e21_V_per_m2": 2.72, "asymmetry": 0.06, "isotope": "2H", "quadrupole_coupling_size_MHz": 0.188, "highest_NQR_line_MHz": 0.144}, "H2": {"Vzz_1e21_V_per_m2": 2.85, "asymmetry": 0.03, "isotope": "2H", "quadrupole_coupling_size_MHz": 0.197, "highest_NQR_line_MHz": 0.149}, "H3": {"Vzz_1e21_V_per_m2": 2.79, "asymmetry": 0.08, "isotope": "2H", "quadrupole_coupling_size_MHz": 0.193, "highest_NQR_line_MHz": 0.149}, "H4": {"Vzz_1e21_V_per_m2": 2.79, "asymmetry": 0.09, "isotope": "2H", "quadrupole_coupling_size_MHz": 0.193, "highest_NQR_line_MHz": 0.149}, "H5": {"Vzz_1e21_V_per_m2": 2.82, "asymmetry": 0.06, "isotope": "2H", "quadrupole_coupling_size_MHz": 0.195, "highest_NQR_line_MHz": 0.149}, "Cu": {"Vzz_1e21_V_per_m2": -9.68, "asymmetry": 0.1, "Vzz_axis": "at 90° to its shortest bond (to N)", "isotope": "63Cu", "quadrupole_coupling_size_MHz": 51.5, "highest_NQR_line_MHz": 25.8}, "C1": {"Vzz_1e21_V_per_m2": 3.12, "asymmetry": 0.1}, "C2": {"Vzz_1e21_V_per_m2": 3.16, "asymmetry": 0.91}, "C3": {"Vzz_1e21_V_per_m2": 3.91, "asymmetry": 0.07}, "C4": {"Vzz_1e21_V_per_m2": 3.11, "asymmetry": 0.92}, "C5": {"Vzz_1e21_V_per_m2": 2.97, "asymmetry": 0.05}, "Cl": {"Vzz_1e21_V_per_m2": 11.5, "asymmetry": 0.41, "isotope": "35Cl", "quadrupole_coupling_size_MHz": 22.6, "highest_NQR_line_MHz": 11.6}}}, "ground_state": {"method": "r²SCAN+rVV10", "program": "dft", "energy_above_hull_meV_per_atom": 238, "magnetic_order": "antiferromagnetic"}, "notes_on_the_results": {"notes": ["Among the atoms of Cu, Vzz lies along 2 different directions.", "By Löwdin's projections, Cu's d orbitals hold 9.37 electrons, and dxy + dx²−y² − (dxz + dyz)/2 − dz² is −0.54, with z along the axis of Vzz. These counts move charge from anions to cations, so they compare only between sites with like neighbours, and to about 0.03 electron. A positive imbalance makes Vzz more positive, but uneven p orbitals, which aren't counted, often outweigh it.", "Where the asymmetry is near 1, Vzz's sign and axis say little."]}, "run_times": {"this_property": ["r²SCAN+rVV10 single point with electric field gradients (100 atoms, 48 k-points, spin-polarised): 2.3 min on 16 vCPUs (AMD EPYC).", "r²SCAN+rVV10 single point (100 atoms, 48 k-points, spin-polarised): 3.7 min on 16 vCPUs (AMD EPYC).", "Together these used 96 vCPU-minutes."]}}